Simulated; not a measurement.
{"formula": "CsNaMg2Sb2", "space_group": "P4mm", "property": "Mössbauer parameters", "of": {"nucleus": "121Sb"}, "method": {"name": "r²SCAN+rVV10", "program": "dft", "known_error": "In our tests its isomer shifts missed 16 measured ones by 0.5 mm/s on average, and its quadrupole couplings missed 83 measured ones of various elements, three of them Sb's, by 10% in the median."}, "notes": ["The parameters are for atoms at rest. Velocities are for the γ ray of 37.13 keV. The coupling is eQVzz, for the ground level's tabulated quadrupole moment Q of −543 mb (Stone, IAEA, INDC(NDS)-0833, 2021). A site's number counts its element's sites in the structure's order.", "The isomer shift is against InSb, from the density at the nucleus by a straight line that is fitted to the measured shifts of 16 sites. In our tests that line put InSb itself at +0.47 mm/s, and not at zero. How well it ranks similar crystals hasn't been tested.", "Spin–orbit coupling is left out, which can move the gradients at and beside Sb. In our tests it moved some heavy elements' by next to nothing, and Bi's in Bi₂Se₃ by over half.", "The remaining notes are on the crystal's structure and ground state.", "The gap in r²SCAN+rVV10 is typically 20 to 30% too narrow, by our tests.", "With spin–orbit coupling a gap in r²SCAN+rVV10 is usually too narrow, so it needn't be nearer the real one than the gap without."], "structure": {"cell": {"a": 4.727, "c": 9.102}, "sites": [["Cs", "1a", 0, 0, 0], ["Na", "1b", 0.5, 0.5, 0.3539], ["Mg", "2c", 0.5, 0, 0.6214], ["Sb", "1a", 0, 0, 0.4273], ["Sb", "1b", 0.5, 0.5, 0.7978]], "relaxed_in": "r²SCAN+rVV10", "starting_structure": "a calculated one from the Open Quantum Materials Database"}, "values": {"sites": {"Sb1": {"isomer_shift_mm_per_s": 0.97, "quadrupole_coupling_mm_per_s": 0.5, "Vzz_1e21_V_per_m2": -1.14, "asymmetry": 0, "Vzz_axis": "along c"}, "Sb2": {"isomer_shift_mm_per_s": 1.0, "quadrupole_coupling_mm_per_s": -2.12, "Vzz_1e21_V_per_m2": 4.83, "asymmetry": 0, "Vzz_axis": "along c"}}, "mean_isomer_shift_mm_per_s": 0.99}, "ground_state": {"method": "r²SCAN+rVV10", "program": "dft", "energy_above_hull_meV_per_atom": 36, "magnetic_order": "none"}, "notes_on_the_results": {"notes": ["By Löwdin's projections, Sb1's valence shell holds 1.77 s and 4.77 p electrons, of which the p orbital along the axis of Vzz holds 1.58 electrons, and the two across it 1.60 each on average; Sb2's valence shell holds 1.70 s and 4.58 p electrons, of which the p orbital along the axis of Vzz holds 1.54 electrons, and the two across it 1.52 each on average. These counts move charge from anions to cations, so they compare only between sites with like neighbours, and to about 0.03 electron. In our tests an imbalance of under 0.2 electron followed the gradient poorly. In a few test crystals an s electron was worth about −19 mm/s of shift, and a p electron +1."]}, "run_times": {"this_property": ["r²SCAN+rVV10 single point with electric field gradients (6 atoms, 192 k-points): 20 s on 4 vCPUs (Intel Xeon).", "r²SCAN+rVV10 single point (6 atoms, 192 k-points): 27 s on 4 vCPUs (Intel Xeon).", "Together these used 3.1 vCPU-minutes."]}}